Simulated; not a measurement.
{"formula": "Zr6C2NS3", "space_group": "C2/m", "property": "orbital make-up of the electronic states", "method": {"name": "r²SCAN, with Löwdin's projections of the states", "program": "our DFT code", "known_error": "In our tests on 61 crystals, our DFT code and VASP agreed within 0.05 eV on a centre and 1 point on a share nine times in ten, but another choice of orbitals often changes a share by 10 to 60% of itself, and typically moves a centre by 0.1 eV, or by 0.3 for an early metal's d and 0.7 for a metal's p."}, "notes": ["Our DFT code projects the states on free atoms' orbitals, made orthogonal by Löwdin's method, and our own script averages over energy, so counts and shares are approximate.", "A shell's centre is the mean energy of the middle 80% of its filled states, over all its element's atoms, and its marks are the means around their 10% and 90% points. Its count includes its share of the bonds, so a formally empty shell has one too.", "What a shell has below the lowest energy that is counted, as in the 2s bands of N, O and F, is left out, so its count can be short.", "Energies are from the Fermi level, and states are counted down to −12 eV. A shell may have gaps between its marks, so its centre is a mean and needn't be a level. Weight in a distant band can pull a mark far out, and the centre too.", "Densities of states are of both spins, and are converged to about 5%, except beside narrow peaks and in dips. Those at the Fermi level are averaged over about 0.1 eV, so beside a steep edge they take in its tail.", "The rest of the states lies in shells that aren't named, such as most elements' outer s, or in no orbital, as between the atoms. Most metals' empty p shells aren't projected on, so their neighbours' counts and shares take in part of that weight."], "values": {"filled_shells": {"Zr 4d": {"electrons_per_atom": 2.8, "centre_eV": -3.63, "lower_mark_eV": -7.5, "upper_mark_eV": -0.6}, "C 2p": {"electrons_per_atom": 3.3, "centre_eV": -3.85, "lower_mark_eV": -5.1, "upper_mark_eV": -3.0}, "N 2p": {"electrons_per_atom": 4.1, "centre_eV": -5.26, "lower_mark_eV": -6.5, "upper_mark_eV": -4.2}, "S 3p": {"electrons_per_atom": 4.7, "centre_eV": -5.37, "lower_mark_eV": -6.9, "upper_mark_eV": -3.3}}, "states_at_the_fermi_level_per_eV_per_atom": 0.5, "mean_states_per_eV_per_atom_in_ranges_from_the_fermi_level": {"−1.5 to 0 eV": 0.27, "−0.3 to 0 eV": 0.34, "0 to 0.3 eV": 0.47, "0 to 1.5 eV": 0.45}, "shares_at_the_fermi_level_percent": {"Zr 4d": 89, "S 3p": 5, "C 2p": 1, "N 2p": 1, "the rest": 4}, "states_at_the_fermi_level_per_eV_per_atom_of_its_element": {"Zr 4d": 0.9, "C 2p": 0.041, "N 2p": 0.034, "S 3p": 0.1}}, "structure": {"cell": {"a": 5.964, "b": 10.332, "c": 6.344, "beta": 108.3}, "sites": [["Zr", "4i", 0.2694, 0, 0.8041], ["Zr", "8j", 0.2327, 0.1674, 0.1955], ["C", "4g", 0, 0.3335, 0], ["N", "2a", 0, 0, 0], ["S", "2d", 0, 0.5, 0.5], ["S", "4h", 0, 0.1676, 0.5]], "relaxed_in": "r²SCAN", "starting_structure": "a calculated one from the Alexandria database"}, "ground_state": {"method": "r²SCAN", "program": "our DFT code", "energy_above_hull_meV_per_atom": 86, "magnetic_order": "none"}, "notes_on_the_results": {"notes": ["Within 1.5 eV of the Fermi level the density of states, per eV and atom and averaged over about 0.1 eV, is highest (0.78) at the upper end of that range. Within 1.5 eV of the Fermi level it is lowest (0.13) at −0.35 eV."]}, "run_times": {"this_property": ["Our DFT code, r²SCAN single point with density of states (12 atoms, 294 k-points, 1,859-point k-mesh for the density of states): 36 s on 16 vCPUs (AMD EPYC)."]}}